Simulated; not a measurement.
{"material": "amorphous Zn₄₀Ga₂₄Si₂₁Sn₁₅ oxide", "nominal_atomic_percent": {"Ga": 9.68, "O": 59.68, "Si": 8.47, "Sn": 6.05, "Zn": 16.13}, "how_its_cells_were_made": "The learned potential PET-MAD-S 1.6 cooled 6 melts of about 102 atoms (starting temperature 3300 to 4100 K) at 72 to 90 K/ps, with its pressure corrected to DFT's, to 45% of their starting temperature, and then to 300 K in a few ps. VASP, in r²SCAN+rVV10 without spin, then relaxed each glass's atoms and volume at 0 K. Springs kept the hot anions from pairing. So fast a quench leaves more disorder than a real glass has, and the composition may really crystallise or unmix.", "cell": "Number 1 of 6. One cell's values scatter about the glass's.", "atoms_in_the_cell": {"Ga": 10, "O": 59, "Si": 8, "Sn": 6, "Zn": 16}, "structure": {"method": "A learned potential's quench, last relaxed in r²SCAN+rVV10 by our DFT code.", "cubic_cell_side_angstrom": 10.724, "positions_angstrom": {"Ga": [[6.32, 8.27, 5.5], [10.41, 6.92, 4.6], [10.67, 7.8, 8.8], [3.91, 10.71, 0.54], [0.26, 2.16, 9.62], [2.99, 1.37, 3.08], [2.51, 7.77, 3.65], [9.15, 9.41, 2.72], [0.66, 10.5, 7.91], [5.52, 1.69, 5.52]], "O": [[9.1, 3.03, 1.03], [5.62, 4.94, 2.89], [0.02, 3.45, 8.31], [6.79, 1.19, 4.14], [9.62, 2.63, 5.48], [6.35, 6.77, 4.38], [10.41, 8.43, 5.6], [9.64, 10.68, 3.96], [9.32, 1.41, 9.62], [7.32, 9.39, 2.66], [4.0, 9.2, 7.84], [3.56, 6.01, 6.35], [3.08, 3.28, 2.89], [7.83, 8.6, 0.23], [8.06, 4.22, 4.04], [1.47, 6.42, 4.43], [10.27, 9.64, 9.21], [5.34, 9.59, 1.07], [9.05, 7.83, 7.69], [7.2, 1.63, 6.59], [1.52, 1.04, 8.96], [1.57, 0.4, 6.35], [3.28, 6.97, 9.14], [4.57, 0.93, 7.07], [9.6, 7.59, 3.05], [1.43, 7.94, 2.16], [4.49, 0.94, 9.84], [10.08, 5.33, 5.41], [3.98, 7.02, 3.01], [2.3, 9.25, 4.65], [0.47, 4.85, 10.42], [1.49, 8.7, 8.03], [0.69, 2.6, 0.68], [7.59, 0.85, 0.84], [7.1, 2.83, 9.69], [6.4, 7.42, 7.1], [1.85, 3.87, 5.63], [6.29, 7.14, 1.71], [3.61, 3.67, 8.4], [1.17, 1.37, 3.7], [5.99, 5.5, 8.76], [7.87, 9.3, 5.61], [4.24, 4.34, 0.17], [0.59, 4.76, 2.26], [9.25, 5.38, 1.19], [2.83, 9.35, 10.27], [0.62, 6.09, 8.07], [9.04, 5.48, 9.11], [7.86, 4.64, 6.52], [7.32, 10.45, 8.78], [6.7, 3.22, 1.45], [5.18, 3.47, 5.49], [0.27, 7.62, 10.59], [3.89, 1.03, 4.64], [5.01, 9.33, 5.06], [9.67, 10.55, 6.82], [2.38, 0.18, 1.64], [10.11, 10.17, 1.27], [4.64, 1.41, 1.93]], "Si": [[9.18, 8.99, 6.51], [2.92, 8.52, 8.88], [10.46, 4.01, 1.01], [8.96, 4.16, 5.37], [10.54, 4.93, 8.9], [6.63, 8.67, 1.32], [5.48, 6.56, 3.0], [7.7, 2.42, 0.42]], "Sn": [[8.42, 0.87, 5.26], [8.68, 10.28, 10.26], [4.72, 3.45, 1.82], [7.64, 6.1, 7.91], [3.52, 10.25, 5.96], [10.72, 6.68, 1.55]], "Zn": [[7.78, 4.69, 2.21], [1.26, 9.28, 0.72], [3.06, 5.13, 9.63], [3.67, 4.04, 6.45], [5.43, 3.77, 9.39], [4.7, 6.58, 7.71], [0.47, 1.06, 1.88], [5.46, 10.55, 8.55], [6.35, 4.8, 4.96], [3.31, 1.76, 8.56], [0.71, 10.31, 4.67], [1.86, 4.47, 3.77], [7.8, 1.61, 8.34], [1.66, 5.75, 6.42], [0.95, 2.23, 5.52], [6.33, 0.5, 2.42]]}}, "density": {"method": "The volume that VASP's r²SCAN+rVV10 gave after the learned potential's quench.", "known_error": "It was 4% from the measured density (root mean square) in 45 oxide glasses and dense films.", "g_per_cm3": 4.88}, "thermal_conductivity": {"method": "Calculated by the harmonic theory of Allen and Feldman, in r²SCAN+rVV10 without spin, by our plane-wave PAW DFT code. That relaxed the cell's atoms again at its volume, to 0.003 eV/Å, and found its force constants by perturbation theory, at 500 eV and Γ. They were interpolated to 4×4×4 wavevectors, with the long-ranged forces of the Born charges. A mode's diffusivity sums its couplings to the others by the heat flux, and we gave that sum's delta function a Gaussian's standard deviation of 1.1 meV, which is four spacings of the lower half of the modes. The modes have Bose–Einstein statistics, and the structure is frozen at every temperature. Anharmonicity, the long free paths of sound waves, any electrons' heat and a film's interfaces are left out.", "known_error": "It usually reads low, and it failed its check on films. For about 55 bulk oxide glasses at room temperature, it gave a median 0.8 of the measured value, and 0.65 to 1.1 for eight in ten. About a quarter of those were measured as diffusivities, which we multiplied by our own heat capacities. For 19 oxide and nitride films the median was 0.8 too, but that range was 0.5 to 1.6, and it predicted the changes between one laboratory's films no better than assuming none. In–Zn and In–Ga–Zn oxides read 0.45 to 0.75, and no oxide of Hf or Zr could be checked. Other temperatures are nearly unchecked, and the cold values can be much lower still, as Si₃N₄'s was at 100 K.", "at_300_k_w_per_m_k": 0.703, "along_x_y_and_z_at_300_k_w_per_m_k": [0.735, 0.752, 0.623], "by_temperature_w_per_m_k": {"100 K": 0.425, "150 K": 0.543, "200 K": 0.618, "250 K": 0.668, "300 K": 0.703, "400 K": 0.747, "500 K": 0.771, "600 K": 0.786}}, "dielectric_response": {"method": "Perturbation theory in r²SCAN+rVV10 by our DFT code, on a shifted 2×2×2 mesh, with the ions' part from the harmonic modes at Γ. One soft mode can dominate that part in a cell.", "known_error": "These weren't themselves checked against measurements. In 356 oxide cells both constants were a median 2% above those of a method in VASP, whose static constant erred by about 25% against measured oxides. That one was 1.6 to 1.8 times too high for five of nine films with much La or Zr, and only 0.4 to 0.6 of the four highest measured constants, those of Nb₂O₅, SrTa₂O₆, LaLuO₃ and a bismuth borate.", "electronic_dielectric_constant": 3.45, "static_dielectric_constant": 11.1, "mean_born_charges_e": {"Ga": 2.94, "O": -1.91, "Si": 3.3, "Sn": 3.85, "Zn": 2.12}}, "run_times": ["r²SCAN+rVV10 relaxation, perturbation theory with a field and Allen–Feldman sums in our DFT code (99 atoms): 491 s on 16 vCPUs (AMD EPYC)."]}